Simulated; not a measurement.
{"formula": "BaSO4", "space_group": "Pnma", "property": "surface energy and band edges", "of": {"face": "(2 1 0)", "termination": "O, with O at 0.39 Å and BaSO2 at 1.03 Å beneath it as cut"}, "method": {"name": "r²SCAN on a slab, with HSE06 for the band edges that are marked so", "program": "dft", "known_error": "In our tests on ten faces, ionisation energies were on average 0.4 eV off in HSE06 and 0.8 in r²SCAN, and up to 1.1 and 1.7 too low (MgO), and seven faces' affinities 0.3 and 0.4 eV off on average, and up to 0.9 and 1.2; the surface energy is untested."}, "notes": ["The band edges are the crystal's own, and leave out the face's states in the gap.", "The cut breaks 19.8 Ba–O (2.78 to 3.33 Å) bonds per nm², for the two new faces together.", "The slab is bare and stoichiometric. A learned potential (PET-OMat) chose its cut and starting positions, from which r²SCAN relaxed it, with its middle held. A reconstruction may have been missed.", "The remaining notes are on the crystal's structure and ground state.", "The gap in r²SCAN is typically 20 to 30% too narrow, by our tests."], "caution": "Some of these results are doubtful; see the notes after them.", "values": {"surface_energy_J_per_m2": 0.41, "ionisation_energy_eV": 7.72, "electron_affinity_eV": 0.7, "ionisation_energy_hse06_eV": 8.58, "electron_affinity_hse06_eV": 0.46, "gap_at_face_eV": 6.21, "filled_surface_states_above_valence_top_eV": 0.56, "empty_surface_states_below_conduction_bottom_eV": 0.25, "tensile_surface_stress_averaged_over_directions_N_per_m": 1.0, "outer_atoms_move_out_from_slab_middle_A": {"O": 0.08}}, "structure": {"cell": {"a": 8.905, "b": 5.454, "c": 7.177}, "sites": [["Ba", "4c", 0.1845, 0.25, 0.1578], ["S", "4c", 0.0635, 0.25, 0.6906], ["O", "4c", 0.1851, 0.25, 0.5502], ["O", "4c", 0.4135, 0.25, 0.8941], ["O", "8d", 0.0807, 0.0291, 0.8115]], "relaxed_in": "r²SCAN", "starting_structure": "a measured one from the Crystallography Open Database", "slab": {"atoms": 120, "thickness_A": 17.2, "surface_cell": {"a": 7.18, "b": 14.08, "gamma": 90.0}}}, "ground_state": {"method": "r²SCAN", "program": "dft", "energy_above_hull_meV_per_atom": 0, "magnetic_order": "none"}, "notes_on_the_results": {"notes": ["The lowest of the face's empty states lies only 0.95 eV under the vacuum level, and so may reach well outside the face.", "The gap is wider than any in our tests, so the band edges may be off by more than in those.", "The remaining notes are on the crystal's structure and ground state.", "Learned potentials relaxed some other structures of this formula and put them higher, and DFT didn't calculate them, so one may still be lower."]}, "run_times": {"this_property": ["The learned potential PET-OMat, first guess at the structure, which DFT may not use (24 atoms): 10 s on 4 vCPUs (Intel Xeon).", "The learned potential PET-OMat, screening and relaxations of candidate slabs, 3 runs (at most 128 atoms): from 2.7 min (1 face) to 12 min (12 faces) on 16 vCPUs, summing to 20 min.", "r²SCAN relaxation in a fixed cell, 6 runs (6 k-points, cell with vacuum): from 18 s (48 atoms, 5 steps) to 1.9 min (120 atoms, 9 steps) on 16 vCPUs (AMD EPYC), summing to 4.6 min.", "r²SCAN single point, 8 runs (cell with vacuum): from 16 s (72 atoms, 2 k-points) to 50 s (120 atoms, 6 k-points) on 16 vCPUs (AMD EPYC), summing to 3.5 min.", "r²SCAN single point, 4 runs: from 16 s (24 atoms, 42 k-points) to 29 s (48 atoms, 6 k-points, cell with vacuum) on 4 vCPUs (AMD EPYC), summing to 80 s.", "r²SCAN single point with band energies, 3 runs (cell with vacuum): from 54 s (72 atoms, 8 k-points, bands at 18 k-points) to 1.9 min (120 atoms, 6 k-points, bands at 14 k-points) on 16 vCPUs (AMD EPYC), summing to 4.0 min.", "r²SCAN single point with band energies, 2 runs (24 atoms, bands at 1 k-point): 10 s (24 k-points) and 14 s (16 k-points) on 4 vCPUs (AMD EPYC).", "HSE06 single point with band energies (24 atoms, 16 k-points, bands at 2 k-points): 20 s on 16 vCPUs (AMD EPYC).", "HSE06 single point, 3 runs (cell with vacuum): from 7.7 min (48 atoms, 6 k-points) to 31 min (72 atoms, 2 k-points) on 16 vCPUs (AMD EPYC), summing to 59 min.", "Together these used 24 vCPU-hours.", "These runs were for 3 cuts of its faces together."]}}